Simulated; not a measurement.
{"formula": "Tl2Se3", "space_group": "C2/c", "property": "Seebeck coefficient against doping and temperature", "of": {"carriers": "holes"}, "method": {"name": "Boltzmann equation at a constant relaxation time, on r²SCAN's bands with spin–orbit coupling and without rVV10", "program": "The DFT code and BoltzTraP2 26.3.1", "known_error": "In our tests on 18 doped crystals with gaps under 1 eV in r²SCAN, it missed 76 measured coefficients by 24 μV/K in the median, and nine in ten by under 100."}, "notes": ["BoltzTraP2 interpolated the bands from 617 k-points that symmetry leaves distinct, and misses further points near the edges by about 2 meV.", "Each mass is that of one parabolic band with as many holes and the same conductivity or Seebeck coefficient. Those are of the holes alone, and count the undoped crystal's own among them.", "The values without an axis are for grains of all orientations side by side. In so low a symmetry the axes are the conductivity's principal ones, which are found anew at each doping and temperature.", "While one sign of carrier conducts, the coefficient depends on how the relaxation time changes with energy, and not on its length. The second set of values has scattering in proportion to the density of states, which in doped crystals missed measurements by more, nearly always falling short, and sometimes had the wrong sign.", "Doping only moves the Fermi level in the static crystal's bands, which is crude at 10²¹ per cm³. Phonon drag and polarons are left out, and whether the crystal can be so doped or so heated isn't calculated.", "The remaining notes are on the crystal's structure and ground state.", "Without spin–orbit coupling, a narrow gap in r²SCAN+rVV10 of a compound of Sb, Te, Hg or Tl can be too wide as well as too narrow."], "caution": "Some of these results are doubtful; see the notes after them.", "structure": {"cell": {"a": 12.503, "b": 6.338, "c": 7.442, "beta": 110.74}, "sites": [["Tl", "8f", 0.1104, 0.1724, 0.4719], ["Se", "4e", 0, 0.644, 0.25], ["Se", "8f", 0.1869, 0.3373, 0.0648]], "relaxed_in": "r²SCAN+rVV10", "starting_structure": "a calculated one from the Materials Project"}, "values": {"net_doping_per_cm3": [1e+18, 1e+19, 1e+20, 1e+21], "seebeck_coefficient_microvolt_per_K": {"300 K": [567, 369, 180, 88], "600 K": [658, 489, 297, 146], "900 K": [-241, 413, 362, 185]}, "seebeck_coefficient_with_scattering_by_density_of_states_microvolt_per_K": {"300 K": [522, 324, 130, -11], "600 K": [421, 402, 208, 47], "900 K": [-416, -40, 262, 99]}, "seebeck_coefficient_by_axis_microvolt_per_K": {"best conducting": {"300 K": [551, 354, 163, 75], "600 K": [642, 456, 293, 135], "900 K": [-340, 411, 355, 176]}, "second": {"300 K": [579, 381, 188, 56], "600 K": [658, 486, 263, 112], "900 K": [-233, 448, 329, 155]}, "third": {"300 K": [600, 403, 222, 159], "600 K": [699, 576, 384, 202], "900 K": [-54, 371, 422, 228]}}, "conductivity_over_relaxation_time_1e18_per_ohm_m_s": {"300 K": [0.032, 0.32, 3.1, 20], "600 K": [0.024, 0.24, 2.3, 18], "900 K": [0.15, 0.21, 1.8, 15]}, "conductivity_over_relaxation_time_by_axis_1e18_per_ohm_m_s": {"best conducting": {"300 K": [0.049, 0.48, 4.4, 25], "600 K": [0.03, 0.29, 2.8, 22], "900 K": [0.2, 0.25, 2.1, 18]}, "second": {"300 K": [0.038, 0.38, 3.8, 21], "600 K": [0.03, 0.29, 2.8, 17], "900 K": [0.14, 0.21, 1.8, 14]}, "third": {"300 K": [0.0092, 0.092, 0.93, 14], "600 K": [0.012, 0.12, 1.2, 14], "900 K": [0.1, 0.17, 1.3, 14]}}, "undoped_seebeck_coefficient_microvolt_per_K": {"600 K": -447, "900 K": -345}, "undoped_seebeck_coefficient_with_scattering_by_density_of_states_microvolt_per_K": {"600 K": -611, "900 K": -415}, "undoped_seebeck_coefficient_by_axis_microvolt_per_K": {"best conducting": {"600 K": -560, "900 K": -420}, "second": {"600 K": -468, "900 K": -332}, "third": {"600 K": -177, "900 K": -198}}, "undoped_conductivity_over_relaxation_time_1e18_per_ohm_m_s": {"600 K": 0.0079, "900 K": 0.17}, "undoped_conductivity_over_relaxation_time_by_axis_1e18_per_ohm_m_s": {"best conducting": {"600 K": 0.011, "900 K": 0.24}, "second": {"600 K": 0.0074, "900 K": 0.17}, "third": {"600 K": 0.0052, "900 K": 0.11}}, "undoped_carriers_of_each_sign_per_cm3": {"600 K": 6.2e+16, "900 K": 1.7e+18}, "fermi_level_below_the_valence_band_top_eV": {"300 K": [-0.11, -0.05, 0.02, 0.14], "600 K": [-0.29, -0.17, -0.04, 0.11], "900 K": [-0.43, -0.32, -0.14, 0.06]}, "conductivity_mass_in_electron_masses": {"300 K": [0.88, 0.88, 0.92, 1.4], "600 K": [1.2, 1.2, 1.2, 1.6], "900 K": [1.6, 1.6, 1.6, 1.9]}, "seebeck_mass_in_electron_masses": {"300 K": [1.8, 1.8, 1.7, 3.1], "600 K": [2.2, 2.2, 2.3, 2.9], "900 K": [2.6, 2.6, 2.6, 2.8]}, "highest_power_factor_over_relaxation_time_1e10_W_per_m_K2_s": {"300 K": 15, "600 K": 38, "900 K": 52}, "doping_at_that_power_factor_per_cm3": {"300 K": 1e+21, "600 K": 1e+21, "900 K": 1e+21}, "seebeck_coefficient_at_that_power_factor_microvolt_per_K": {"300 K": 88, "600 K": 146, "900 K": 185}, "with_a_coefficient_of_at_least_100_microvolt_per_K": {"highest_power_factor_over_relaxation_time_1e10_W_per_m_K2_s": {"300 K": 10}, "doping_at_that_power_factor_per_cm3": {"300 K": 4e+20}, "seebeck_coefficient_at_that_power_factor_microvolt_per_K": {"300 K": 101}}, "gap_of_these_bands_eV": 0.74}, "ground_state": {"method": "r²SCAN+rVV10", "program": "dft", "energy_above_hull_meV_per_atom": 36, "magnetic_order": "none"}, "notes_on_the_results": {"notes": ["The undoped crystal's own electrons and holes change the coefficient by 10 μV/K or more up to 10¹⁸ per cm³ at 600 K and up to 10¹⁹ at 900 K, and the second set's often at heavier doping and lower temperature too. Those values, of which some even have their sign reversed, hang on the gap, and on giving electrons and holes the same relaxation time. r²SCAN usually makes a gap too narrow. HSE06 gives these bands a gap of 0.97 eV.", "The bands have a gap of 0.74 eV, against a gap of 0.82 eV without spin–orbit coupling.", "Within 0.3 eV of their top, the valence bands have maxima at a point near k = (0.1, 0.46, 0) (2 valleys), at Γ (one valley, 0.10 eV lower), at a point near k = (0.22, 0, 0.22) (2 valleys, 0.13 eV lower), at a point near k = (0.32, 0.01, −0.55) (2 valleys, 0.17 eV lower) and further off at other points. Here k is in the reciprocal axes of the conventional cell. Valleys with a barrier of under 15 meV between them count as one.", "The undoped values hang on the gap, and the coefficient above all on the assumption that electrons and holes have the same relaxation time. At 600 K they hold only for a perfect crystal, since a real one's defects can outnumber so few carriers. At 300 K the gap is too wide for the sums to give them.", "The highest power factor is sought among the dopings of 10¹⁷ to 10²¹ per cm³ that give the coefficient the carriers' own sign, and leave the Fermi level within 0.5 eV of the gap. At 300, 600 and 900 K it is still rising at one of those limits. At 300 K its coefficient is under 100 μV/K in size, so the carriers' own conduction of heat would leave a poor thermoelectric.", "The remaining notes are on the crystal's structure and ground state.", "Learned potentials relaxed some other structures of this formula and put them higher, and DFT didn't calculate them, so one may still be lower."]}, "run_times": {"this_property": ["r²SCAN single point, 2 runs (10 atoms): 8 s (36 k-points) and 17 s (135 k-points) on 4 vCPUs (AMD EPYC).", "r²SCAN single point with band energies, 2 runs (10 atoms, 96 k-points): 11 s (bands at 50 k-points) and 13 s (bands at 156 k-points) on 16 vCPUs (AMD EPYC).", "r²SCAN single point with band energies (10 atoms, 96 k-points, bands at 25 k-points): 16 s on 4 vCPUs (AMD EPYC).", "r²SCAN+SOC single point with band energies, 5 runs (10 atoms, 72 k-points): from 36 s (bands at 132 k-points) to 56 s (bands at 248 k-points) on 16 vCPUs, summing to 3.5 min.", "BoltzTraP2, band interpolation and Boltzmann transport (10 atoms, 9 bands, 617 irreducible k-points): 21 s on 4 vCPUs (AMD EPYC).", "BoltzTraP2, band interpolation and search for valleys (10 atoms, 9 bands, 617 irreducible k-points): 17 s on 4 vCPUs (AMD EPYC).", "Together these used 68 vCPU-minutes."]}}